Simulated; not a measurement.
{"formula": "YOF", "space_group": "P2_1/c", "property": "band gap under pressure", "method": {"name": "r²SCAN, from cells of slightly less and more volume with the shape and atoms relaxed, at 0 K", "program": "dft", "known_error": "In our tests of r²SCAN on nine mostly stiff crystals without moments, the gap's dE/d ln V was on average 1.0 eV from the measured one and its dE/dP 7 meV per GPa, though a soft crystal's error per GPa can be many times that."}, "notes": ["The remaining notes are on the crystal's structure and ground state.", "The gap in r²SCAN is typically 20 to 30% too narrow, by our tests."], "values": {"gap_slope_with_pressure_meV_per_GPa": 25.8, "gap_slope_with_log_volume_eV": -3.29, "least_direct_gap_slope_with_log_volume_eV": -3.55, "hydrostatic_bulk_modulus_GPa": 127}, "structure": {"cell": {"a": 5.607, "b": 5.502, "c": 5.596, "beta": 99.7}, "sites": [["Y", "4e", 0.1953, 0.0245, 0.2863], ["O", "4e", 0.036, 0.7478, 0.51], ["F", "4e", 0.4468, 0.1868, 0.6422]], "relaxed_in": "r²SCAN", "starting_structure": "a calculated one from the Alexandria database"}, "ground_state": {"method": "r²SCAN", "program": "dft", "energy_above_hull_meV_per_atom": 6, "band_gap_eV": 5.61, "magnetic_order": "none"}, "notes_on_the_results": {"notes": ["With 2% less and more volume (steps of 0.02 in ln V), and the shape and atoms relaxed, the pressure changes by +2.62 and −2.47 GPa, which is a bulk modulus of 127 GPa. Each 1% of volume changes a by 0.39%, b by 0.33% and c by 0.31%, and the angles too.", "The r²SCAN gap changes by +66 meV when squeezed and by −65 meV when stretched, so dE/d ln V is −3.29 eV and dE/dP is 25.8 meV per GPa.", "The least direct gap changes by +73 meV when squeezed and by −69 meV when stretched, so its dE/d ln V is −3.55 eV and its dE/dP is 27.9 meV per GPa.", "The remaining notes are on the crystal's structure and ground state.", "The crystal lies 6 meV per atom above another structure of this formula, a measured one (COD 2106385) in space group R-3m."]}, "run_times": {"this_property": ["r²SCAN relaxation in a fixed cell, 9 runs (12 atoms, 224 k-points): from 6 s (1 step) to 15 s (5 steps) on 16 vCPUs (AMD EPYC), summing to 1.7 min.", "r²SCAN single point with band energies, 3 runs (12 atoms): from 9 s (60 k-points, bands at 76 k-points) to 9 s (48 k-points, bands at 74 k-points) on 4 vCPUs (AMD EPYC), summing to 27 s.", "Together these used 28 vCPU-minutes."]}}